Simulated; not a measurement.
{"formula": "KSbSe2", "space_group": "P-1", "property": "relaxed structure and ground state", "method": {"name": "r²SCAN+D3", "program": "dft", "in_general": "The crystal is relaxed with density functional theory in a plane-wave PAW code, using r²SCAN+D3, with spin. That is r²SCAN, a meta-GGA functional, with the D3(BJ) correction for dispersion forces. DFT starts from a learned potential's guess (PET-MAD or PET-OMat) where that lies near the starting structure, and from the starting structure too where the guess goes far. A few collinear magnetic orders are tried wherever a moment survives, and the relaxation keeps the starting symmetry unless such an order lowers it. All this is at 0 K, for perfectly ordered crystals, without zero-point energy, spin–orbit coupling or a Hubbard U. D3 adds an attraction between pairs of atoms, whose strength goes by their elements and their numbers of neighbours. It is used with Becke–Johnson damping and without its three-body term. D4 has one, but its pair terms differ too, since they depend on charges and have other fitted numbers. In the binding between layers, chains or molecules, that difference outweighed the triples in about half of 38 crystals that we compared. For some elements the pairs' strength can change abruptly with the number of neighbours, which put steps of up to 75 meV per atom in the energies of their measured crystals as we scaled the cells. Such steps turned up with Cr, Mn, Fe, Co, Ni, Ge, Mo, Tc, Ru, Pd, In, Sn, W, Re, Tl and Pb, though seldom with some of them."}, "values": {"volume_Å3_per_atom": 30.19, "density_g_per_cm3": 4.38, "formation_energy_eV_per_atom": -0.827, "band_gap_eV": 1.68, "least_direct_gap_eV": 1.75, "magnetic_order": "none"}, "structure": {"cell": {"a": 6.433, "b": 6.436, "c": 12.41, "alpha": 99.37, "beta": 99.01, "gamma": 103.35}, "sites": [["K", "2i", 0.0635, 0.324, 0.154], ["K", "2i", 0.413, 0.7245, 0.5868], ["Sb", "2i", 0.0776, 0.1988, 0.6502], ["Sb", "2i", 0.4896, 0.7746, 0.087], ["Se", "2i", 0.0677, 0.2157, 0.4066], ["Se", "2i", 0.1016, 0.2143, 0.8798], ["Se", "2i", 0.4756, 0.8154, 0.8628], ["Se", "2i", 0.4929, 0.2523, 0.675]], "relaxed_in": "r²SCAN+D3", "starting_structure": "a measured one from the Crystallography Open Database", "before_relaxation": {"space_group": "P-1", "cell": {"a": 6.445, "b": 6.45, "c": 12.481, "alpha": 99.25, "beta": 99.44, "gamma": 103.16}, "sites": [["K", "2i", 0.0637, 0.3241, 0.1536], ["K", "2i", 0.4159, 0.7264, 0.5868], ["Sb", "2i", 0.0792, 0.1955, 0.6512], ["Sb", "2i", 0.4912, 0.7759, 0.086], ["Se", "2i", 0.0631, 0.2142, 0.4057], ["Se", "2i", 0.1036, 0.2157, 0.8792], ["Se", "2i", 0.4758, 0.8173, 0.8646], ["Se", "2i", 0.4909, 0.2526, 0.6762]]}}, "measured": ["Measured at an unlisted temperature: a = 6.445 Å, b = 6.450 Å, c = 12.481 Å, α = 99.25°, β = 99.44° and γ = 103.16° (Zeitschrift für Naturforschung B 32, 1346, 1977; COD 7221206). The relaxed volume is 0.9% smaller. In the measured cell, the relaxed fractional coordinates put every atom within 0.03 Å of its measured place."], "notes_on_the_results": {"notes": ["Relaxed KSbSe₂: space group P-1, 16 atoms in the primitive cell, 30.19 Å³ per atom, 4.38 g/cm³", "Neighbours: K1 and K2 have 7 Se at 3.22 to 3.66 Å. Sb1 and Sb2 have 4 Se at 2.55 to 3.03 Å [SbSe₄, with angles of 87 to 178°]. Se1 and Se4 have 2 Sb (1 at 2.55 to 2.58 and 1 at 2.97 to 3.03 Å) and 4 K at 3.22 to 3.66 Å. Se2 and Se3 have 2 Sb at 2.56 to 2.83 Å (92° apart) and 3 K at 3.32 to 3.44 Å. The shortest K–Sb distance is 3.80 Å, K–K 3.80 Å and Sb–Sb 3.87 Å.", "Formation energy: −0.827 eV per atom, from bcc K (space group Im-3m), rhombohedral Sb (space group R-3m) and trigonal Se (space group P3_121).", "Magnetism: no moments survive from a start with parallel spins.", "Band gap (r²SCAN+D3): 1.68 eV, indirect, from the zone-boundary point k = (0, 0.5, 0) to a point near k = (−0.48, 0.2, 0.29). The least direct gap is 1.75 eV, at a point near k = (−0.48, 0.46, 0.1). Here k is in the reciprocal axes of the conventional cell."]}, "run_times": {"this_calculation": ["r²SCAN+D3 single point, 2 runs (16 atoms): 10 s (24 k-points, spin-polarised) and 19 s (100 k-points) on 16 vCPUs.", "r²SCAN+D3 relaxation (16 atoms, 24 k-points, 8 steps): 16 s on 16 vCPUs (AMD EPYC).", "r²SCAN+D3 single point with band energies, 3 runs (16 atoms, 24 k-points): from 9 s (bands at 60 k-points) to 20 s (bands at 105 k-points) on 16 vCPUs, summing to 49 s.", "s-dftd3, D3 dispersion energies at several volumes (16 atoms): 2 s on 4 vCPUs (AMD EPYC).", "Together these used 25 vCPU-minutes."]}}